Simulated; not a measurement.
{"formula": "LaY3O6", "space_group": "Ia-3", "property": "Raman spectrum", "method": {"name": "harmonic modes at Γ, from force constants, Born charges and Raman tensors by perturbation theory in r²SCAN, with Placzek's formula for a powder's areas at 532 nm and 300 K, off resonance", "program": "The DFT code, with our own scripts for the modes, their symmetries and their areas", "known_error": "In our tests on 40 insulators, half of 110 measured Raman lines were met within 1.4%, and nine in ten within 7%; the line of largest area was the one that is measured strongest in 8 of 10 crystals (whose spectra we took from memory), and no efficiency was set against a measured one."}, "notes": ["Strongest means of largest area. Widths aren't calculated, and a narrow line may stand taller.", "Only a few kinds of bond are examined in naming a mode's motion, so it may also stretch others.", "The remaining notes are on the crystal's structure and ground state.", "The gap in r²SCAN is typically 20 to 30% too narrow, by our tests."], "values": {"lines_allowed_by_symmetry": 22, "strongest_line_cm-1": 360, "strongest_line_percent_of_area": 64, "strongest_line_efficiency_1e-9_per_cm_per_sr": 170, "total_efficiency_1e-9_per_cm_per_sr": 270, "lines": [{"frequency_cm-1": 123, "symmetry": "Tg", "area_percent_of_strongest": 4, "kinetic_energy_and_motion": "Y 93%"}, {"frequency_cm-1": 133, "symmetry": "Tg", "area_percent_of_strongest": "<1", "kinetic_energy_and_motion": "Y 90%"}, {"frequency_cm-1": 147, "symmetry": "Ag", "area_percent_of_strongest": 3, "kinetic_energy_and_motion": "Y 87%"}, {"frequency_cm-1": 180, "symmetry": "Tg", "area_percent_of_strongest": "<1", "kinetic_energy_and_motion": "Y 89%"}, {"frequency_cm-1": 193, "symmetry": "Eg", "area_percent_of_strongest": "<1", "kinetic_energy_and_motion": "Y 90%"}, {"frequency_cm-1": 210, "symmetry": "Tg", "area_percent_of_strongest": 1, "kinetic_energy_and_motion": "Y 84%, O 16%"}, {"frequency_cm-1": 233, "symmetry": "Tg", "area_percent_of_strongest": "<1", "kinetic_energy_and_motion": "Y 90%"}, {"frequency_cm-1": 266, "symmetry": "Tg", "area_percent_of_strongest": 2, "kinetic_energy_and_motion": "O 92%; stretches Y–O"}, {"frequency_cm-1": 276, "symmetry": "Tg", "area_percent_of_strongest": 3, "kinetic_energy_and_motion": "O 89%; stretches Y–O"}, {"frequency_cm-1": 294, "symmetry": "Eg", "area_percent_of_strongest": 3, "kinetic_energy_and_motion": "O 96%; stretches Y–O"}, {"frequency_cm-1": 327, "symmetry": "Tg", "area_percent_of_strongest": "<1", "kinetic_energy_and_motion": "O 97%; stretches Y–O"}, {"frequency_cm-1": 343, "symmetry": "Ag", "area_percent_of_strongest": "<1", "kinetic_energy_and_motion": "O 92%; stretches Y–O"}, {"frequency_cm-1": 358, "symmetry": "Eg", "area_percent_of_strongest": 7, "kinetic_energy_and_motion": "O 94%; stretches La–O and Y–O"}, {"frequency_cm-1": 360, "symmetry": "Tg", "area_percent_of_strongest": 100, "kinetic_energy_and_motion": "O 94%"}, {"frequency_cm-1": 378, "symmetry": "Tg", "area_percent_of_strongest": 1, "kinetic_energy_and_motion": "O 92%; stretches Y–O"}, {"frequency_cm-1": 398, "symmetry": "Ag", "area_percent_of_strongest": "<1", "kinetic_energy_and_motion": "O 95%; stretches Y–O"}, {"frequency_cm-1": 418, "symmetry": "Tg", "area_percent_of_strongest": 2, "kinetic_energy_and_motion": "O 94%; stretches Y–O"}, {"frequency_cm-1": 441, "symmetry": "Tg", "area_percent_of_strongest": 19, "kinetic_energy_and_motion": "O 98%; stretches Y–O"}, {"frequency_cm-1": 524, "symmetry": "Tg", "area_percent_of_strongest": "<1", "kinetic_energy_and_motion": "O 94%; stretches La–O and Y–O"}, {"frequency_cm-1": 546, "symmetry": "Ag", "area_percent_of_strongest": 1, "kinetic_energy_and_motion": "O 100%; stretches La–O"}, {"frequency_cm-1": 554, "symmetry": "Eg", "area_percent_of_strongest": 2, "kinetic_energy_and_motion": "O 100%; stretches Y–O"}, {"frequency_cm-1": 572, "symmetry": "Tg", "area_percent_of_strongest": 7, "kinetic_energy_and_motion": "O 95%; stretches Y–O"}], "optical_modes_by_where_symmetry_allows_them": {"Raman": "4Ag + 4Eg + 14Tg", "infrared": "16Tu", "neither Raman nor infrared": "5Au + 5Eu"}, "mean_electronic_permittivity": 3.83}, "structure": {"cell": {"a": 10.801}, "sites": [["La", "8a", 0, 0, 0], ["Y", "24d", 0.2787, 0, 0.25], ["O", "48e", 0.1046, 0.1466, 0.6312]], "relaxed_in": "r²SCAN", "starting_structure": "an ordered model of a disordered alloy, made by putting other elements into a structure from the Materials Project or the Crystallography Open Database and relaxing it with the learned potential PET-OMat"}, "ground_state": {"method": "r²SCAN", "program": "dft", "energy_above_hull_meV_per_atom": 26, "magnetic_order": "none"}, "notes_on_the_results": {"notes": ["A separate calculation of its harmonic spectrum, by frozen waves, found no imaginary mode at its own wavevectors."]}, "run_times": {"this_property": ["r²SCAN DFPT Γ-point phonons, permittivity and Born charges with their ground state (40 atoms, 3×3×3 k-mesh, further k-points of its own for the field's response): 2.1 min on 16 vCPUs (AMD EPYC).", "r²SCAN DFPT Raman tensors and χ⁽²⁾ with their ground state (40 atoms, 2×2×2 k-mesh, further k-points of its own for the field's response): 1.8 min on 16 vCPUs (AMD EPYC).", "Together these used 63 vCPU-minutes."]}}